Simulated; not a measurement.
{"formula": "Mn2Fe21B6", "space_group": "Fm-3m", "property": "surface energy and work function", "of": {"face": "(1 0 0)", "termination": "half a plane of Mn, with B at 0.27 Å beneath it as cut"}, "method": {"name": "r²SCAN on a slab", "program": "dft", "known_error": "In our r²SCAN tests on four faces of Fe and Ni, work functions were 0.25 to 1.0 eV too low, and Fe's mean surface energy matched measurement; other magnets' are untested."}, "notes": ["The slab was started in the crystal's magnetic order, and no other was tried at the face.", "The surface stress is rough: in our test on one face of a metal, it went from 0.8 to 1.9 N/m with the mesh and the thickness.", "The moments are sizes, for each element's outermost atoms, however deep those lie. Each is within a sphere whose radius is about 0.4 of its atom's shortest bond, so a change in that bond at the face changes the value by that alone.", "The cut leaves half of one plane on each side, and a face that ends in a whole plane can have very different values.", "The cut breaks 35.1 Fe–Fe (2.37 to 2.65 Å), 28.1 Mn–Fe (2.48 to 2.92 Å) and 14.0 Fe–B (2.14 Å) bonds per nm², for the two new faces together.", "The slab is bare and stoichiometric. A learned potential (PET-OMat) chose its cut and starting positions, from which r²SCAN relaxed it. A reconstruction may have been missed, and no other thickness was tried.", "The remaining notes are on the crystal's structure and ground state.", "r²SCAN puts the magnetic metals Cr, Fe and Co too low in energy beside many of their compounds, so one that has been made can seem unstable, most of all where that element is among its competing phases.", "r²SCAN can give a metal moments that are too large, or that the real one lacks, and can choose the wrong order."], "caution": "The crystal's structure or ground state is in some doubt; see the notes after the results.", "values": {"surface_energy_J_per_m2": 2.61, "work_function_eV": 4.19, "tensile_surface_stress_averaged_over_directions_N_per_m": 2.1, "outer_atoms_move_out_from_slab_middle_A": {"Mn": -0.13}, "moment_within_spheres_of_topmost_atoms_μB": {"Mn": 4.06, "Fe": 2.92}, "their_moment_within_spheres_in_the_crystal_μB": {"Mn": 3.81, "Fe": 2.58}}, "structure": {"cell": {"a": 10.677}, "sites": [["Mn", "8c", 0.25, 0.25, 0.25], ["Fe", "4a", 0, 0, 0], ["Fe", "32f", 0.3841, 0.3841, 0.3841], ["Fe", "48h", 0, 0.1715, 0.1715], ["B", "24e", 0.2755, 0, 0]], "relaxed_in": "r²SCAN", "starting_structure": "a calculated one from the Alexandria database", "slab": {"atoms": 58, "thickness_A": 10.7, "surface_cell": {"a": 7.55, "b": 7.55, "gamma": 90.0}}}, "ground_state": {"method": "r²SCAN", "program": "dft", "energy_above_hull_meV_per_atom": 52, "magnetic_order": "ferrimagnetic", "kind_of_order_is_decided_in_this_method": false}, "notes_on_the_results": {"notes": ["Another cut of this face gives 2.62 J/m², as the mean of its two sides.", "The remaining notes are on the crystal's structure and ground state.", "The magnetic order is undecided, since the lowest states are too close to rank with confidence."]}, "run_times": {"this_property": ["The learned potential PET-OMat, first guess at the structure, which DFT may not use (29 atoms): 14 s on 4 vCPUs (AMD EPYC).", "The learned potential PET-OMat, screening and relaxations of candidate slabs, 3 runs (at most 96 atoms): from 44 s (1 face) to 72 s (3 faces) on 16 vCPUs (AMD EPYC), summing to 3.0 min.", "r²SCAN relaxation in a fixed cell, 3 runs (spin-polarised, cell with vacuum): from 74 s (58 atoms, 25 k-points, 6 steps) to 3.1 min (87 atoms, 20 k-points, 5 steps) on 16 vCPUs (AMD EPYC), summing to 6.0 min.", "r²SCAN relaxation in a fixed cell (58 atoms, 25 k-points, spin-polarised, cell with vacuum, 6 steps): 8 s on one H100 GPU.", "r²SCAN single point, 4 runs (spin-polarised): from 3.7 min (58 atoms, 64 k-points, cell with vacuum) to 14 min (29 atoms, 832 k-points) on 4 vCPUs, summing to 40 min.", "r²SCAN single point, 2 runs (spin-polarised, cell with vacuum): 89 s (58 atoms, 64 k-points) and 6.0 min (87 atoms, 48 k-points) on 16 vCPUs.", "r²SCAN single point (58 atoms, 64 k-points, spin-polarised, cell with vacuum): 9 s on one H100 GPU.", "Together these used 7.1 vCPU-hours and 17 s of an H100.", "These runs were for 4 cuts of its faces together."]}}